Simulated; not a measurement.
{"formula": "Mg2MnGaN4", "space_group": "Pmn2_1", "property": "orbital make-up of the electronic states", "method": {"name": "r²SCAN, with Löwdin's projections of the states", "program": "our DFT code", "known_error": "In our tests on 61 crystals, our DFT code and VASP agreed within 0.05 eV on a centre and 1 point on a share nine times in ten, but another choice of orbitals often changes a share by 10 to 60% of itself, and typically moves a centre by 0.1 eV, or by 0.3 for an early metal's d and 0.7 for a metal's p."}, "notes": ["Our DFT code projects the states on free atoms' orbitals, made orthogonal by Löwdin's method, and our own script averages over energy, so counts and shares are approximate.", "A shell's centre is the mean energy of the middle 80% of its filled states, over all its element's atoms, and its marks are the means around their 10% and 90% points. Its count includes its share of the bonds, so a formally empty shell has one too.", "What a shell has below the lowest energy that is counted, as in the 2s bands of N, O and F, is left out, so its count can be short.", "Energies are from the valence-band top, and states are counted down to −12 eV, or −17 for Ga 4s. A shell may have gaps between its marks, so its centre is a mean and needn't be a level. Weight in a distant band can pull a mark far out, and the centre too.", "The shares of the highest filled and the lowest empty state are means over any states that are degenerate with them. Those within 0.3 eV can differ, since a flatter band nearby can outweigh that state.", "The rest of the states lies in shells that aren't named, such as most elements' outer s, or in no orbital, as between the atoms. Most metals' empty p shells aren't projected on, so their neighbours' counts and shares take in part of that weight.", "The remaining notes are on the crystal's structure and ground state.", "r²SCAN can choose the wrong magnetic order, or give one to a crystal that really has none."], "caution": "The crystal's structure or ground state is in some doubt; see the notes after the results.", "structure": {"cell": {"a": 6.372, "b": 5.7, "c": 5.14}, "sites": [["Mg", "4b", 0.2486, 0.1726, 0], ["Mn", "2a", 0, 0.6675, 0.0063], ["Ga", "2a", 0, 0.3468, 0.5048], ["N", "2a", 0, 0.3778, 0.8832], ["N", "2a", 0, 0.6539, 0.3491], ["N", "4b", 0.2375, 0.8174, 0.9087]], "relaxed_in": "r²SCAN", "starting_structure": "a calculated one from the Alexandria database"}, "values": {"filled_shells": {"Mn 3d": {"electrons_per_atom": 5.0, "centre_eV": -4.13, "lower_mark_eV": -6.0, "upper_mark_eV": -1.2}, "Ga 4s": {"electrons_per_atom": 0.8, "centre_eV": -9.41, "lower_mark_eV": -15.9, "upper_mark_eV": -4.8}, "Ga 4p": {"electrons_per_atom": 1.0, "centre_eV": -4.59, "lower_mark_eV": -5.8, "upper_mark_eV": -2.2}, "N 2p": {"electrons_per_atom": 4.5, "centre_eV": -3.56, "lower_mark_eV": -5.9, "upper_mark_eV": -1.6}}, "shares_within_0.3_eV_of_the_valence_band_top_percent": {"N 2p": 64, "Mn 3d": 32, "the rest": 4}, "shares_within_0.3_eV_of_the_conduction_band_bottom_percent": {"Mn 3d": 47, "N 2p": 30, "Ga 4p": 5, "Ga 4s": 2, "the rest": 15}, "shares_of_the_highest_filled_state_percent": {"N 2p": 67, "Mn 3d": 30, "the rest": 2}, "shares_of_the_lowest_empty_state_percent": {"Mn 3d": 48, "N 2p": 24, "Ga 4p": 6, "Ga 4s": 3, "the rest": 19}, "other_spins_edge_below_the_valence_band_top_eV": 1.25, "other_spins_edge_above_the_conduction_band_bottom_eV": 0.75, "top_and_bottom_have_opposite_spins": false}, "ground_state": {"method": "r²SCAN", "program": "our DFT code", "energy_above_hull_meV_per_atom": 135, "magnetic_order": "ferromagnetic"}, "notes_on_the_results": {"notes": ["The remaining notes are on the crystal's structure and ground state.", "The gap depends on the magnetic order: on the k-points of the final runs in r²SCAN, an order with opposed spins at +1.1 meV per Mn has a gap about 0.7 eV wider than the given order's.", "Without a U, the gap in r²SCAN of a compound with moments on an open d shell can be several times too narrow."]}, "run_times": {"this_property": ["Our DFT code, r²SCAN single point with density of states (16 atoms, 150 k-points, 990-point k-mesh for the density of states, spin-polarised): 75 s on 16 vCPUs (AMD EPYC)."]}}